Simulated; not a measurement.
{"formula": "BaO2", "space_group": "I4/mmm", "property": "point defect", "of": {"defect": "S on O's site"}, "method": {"name": "r²SCAN supercell at one k-point, searched from several starting structures in PBEsol, corrected for its size, and set against HSE06's band edges", "program": "VASP 6.6.1, with our DFT code for the band edges and the permittivity, and pydefect 0.10.1 for the correction", "known_error": "This sort of defect wasn't checked systematically, but donors' levels deeper than 0.1 eV were 0.4 eV from measured ones on average, and anion vacancies' 0.6 eV; formation energies were 0.5 eV off for Schottky and Frenkel pairs, nearly all in halides, and a like calculation of neutral oxygen vacancies was 0.8 eV off."}, "notes": ["Charges from +4 to −4 were calculated, in a supercell of 48 atoms whose images lie 10.3 Å apart. There, at one mean-value k-point, away from Γ, VASP relaxed 32 defect structures with PBEsol, and then, with r²SCAN, the best at each charge that the defect held. A relaxation stops, often at its first step in the second functional, once it is predicted to gain under 4 meV more in the first or 8 meV in the second, and that gain is counted. One that runs out of steps may have up to 50 meV left. The size correction (after Kumagai and Oba) uses a static permittivity of 13.0 to 14.5 by axis.", "An electron that might trap itself beside it wasn't sought. Only the nearest neighbours are listed, so longer bonds may be left out.", "The remaining notes are on the crystal's structure and ground state.", "The gap in r²SCAN is typically 20 to 30% too narrow, by our tests."], "caution": "Some of these results are doubtful; see the notes after them.", "structure": {"cell": {"a": 3.81, "c": 6.858}, "sites": [["Ba", "2a", 0, 0, 0], ["O", "4e", 0, 0, 0.3921]], "relaxed_in": "r²SCAN", "starting_structure": "a measured one from the Crystallography Open Database"}, "values": {"stable_charges": null, "transition_levels": null, "formation_energy_with_fermi_level_at_valence_band_top_eV": null, "formation_energy_with_fermi_level_in_mid_gap_eV": null}, "ground_state": {"method": "r²SCAN", "program": "our DFT code", "energy_above_hull_meV_per_atom": 0, "magnetic_order": "none"}, "notes_on_the_results": {"notes": ["The band edges are HSE06's, by our DFT code, 3.8 eV apart. Aligned by the mean electrostatic potential, HSE06's valence-band top lies 0.83 eV below r²SCAN's, and its conduction-band bottom 0.38 eV above r²SCAN's, whose gap is 2.61 eV with the supercell's settings. Unless it is said below, a deep level stays put while those edges move, so its depth changes by that edge's shift.", "The defect's levels aren't settled, since at a charge of −3 and −4 the whole cell rearranged. Started from the same rearrangement, the perfect supercell gains nothing that matters in PBEsol, so the rearrangement is the defect's own, and reaches too far for this cell.", "The study goes on without counting those runs of the defect, so none of the numbers below is settled. As the Fermi level rises through the gap, the defect's charge goes from +1 to 0, then −2. (+1/0) lies 1.48 eV above the valence-band top and 2.34 eV below the conduction-band bottom: its hole traps itself on and around one S (one with 2 O neighbours). That comes from the closed shell's own orbital, counted from the band edge, which avoids the self-interaction that spreads such a carrier. This level moves with that edge, so HSE06's shift is no part of its depth. (0/−2) lies 1.93 eV above the valence-band top and 1.89 eV below the conduction-band bottom. It takes more than one electron at once, but there the charge −1 lies 0.05 eV higher, so near that a negative U isn't shown.", "At a charge of 0, it has 2 O at 1.56 to 1.59 Å, where O had 1 O at 1.48 Å, and one O atom has moved 2.1 Å towards the defect's site. At a charge of −2, it has 2 O at 1.58 Å, where O had 1 O at 1.48 Å, and lies 0.4 Å off the site, and one O atom has moved 2.2 Å towards the defect's site. At a charge of +1 the defect has the trapped hole. 38% of its orbital is on one S, with 42% in all on two O nearby. The S's 2 bonds to O, of 1.56 to 1.59 Å, shorten by 0.06 Å. The S moves 0.43 Å relative to those neighbours.", "Formation energy, not settled: 7.19 eV with the Fermi level in mid-gap (5.71 eV at the valence-band top and 3.41 eV at the conduction-band bottom), with chemical potentials, counted from the elements at 0 K, of −6.97 eV for S and −0.74 eV for O, in equilibrium with solid BaO from the Materials Project and solid BaSO₄ from the Materials Project. By these energies the crystal can't form from O₂ at 1000 K and 1 bar (−1.10 eV for O), so the growth that needs the least of that gas is taken, whether or not it is the best.", "At a charge of −1 the defect can capture an electron from the conduction-band bottom, which frees 1.94 eV. Its luminescence isn't settled, since its levels aren't, so these numbers are only for information. The atoms then move, by 4.1 amu^½ Å in mass-weighted distance, and give 1.34 eV to phonons, so the emission peaks at 0.59 eV. Of that relaxation, 0.31 eV is the correction for the cell's size, mostly for the ions' polarisation beyond it. The motion and its forces are only those within the cell. By the forces that set off that motion, the phonons' mean energy is 66 meV, and so the Huang–Rhys factor is 20. That makes the band 0.70 eV wide at half its height in the cold, and 0.76 eV at 300 K. The two states' parabolas cross 0.07 eV up, which is the classical barrier to capture without light. Any error in HSE06's gap passes into these energies. This capture is at the level (−1/−2), 1.88 eV above the valence-band top and 1.94 eV below the conduction-band bottom. That isn't among the levels above, since the state at a charge of −1 misses being stable by 0.05 eV where it comes nearest. In that state, with one unpaired electron and 88% of the atoms' spin on two O, it has 2 O at 1.56 to 1.58 Å, where O had 1 O at 1.48 Å, and lies 0.3 Å off the site, and one O atom has moved 2.1 Å towards the defect's site.", "At a charge of −2, −3 and −4 at least one starting structure didn't settle, or rearranged the whole cell, and is left out.", "These further numbers aren't settled. A state at a charge of +2 isn't counted, since this method can't put a further, loosely held hole on the same footing as the trapped first one. States at a charge of −3 and −4 aren't counted, since the whole cell rearranged. If they are counted, then by r²SCAN's own states, at +4, +3, +2, +1, 0, −1, −2, −3 and −4, without the trapped one, (+2/+1) lies 0.53 eV above the valence-band top, (0/−3) lies 1.90 eV below the conduction-band bottom and the uncounted state at a charge of −4 misses being stable by 1.51 eV.", "The remaining notes are on the crystal's structure and ground state.", "Learned potentials relaxed some other structures of this formula and put them higher, and DFT didn't calculate them, so one may still be lower."]}, "run_times": {"this_property": ["Our DFT code, r²SCAN single point (3 atoms, 200 k-points): 3 s on 4 vCPUs (Intel Xeon).", "Our DFT code, HSE06 single point with band energies (3 atoms, 6×6×6 k-mesh, bands at 1 k-point): 5 s on 16 vCPUs (AMD EPYC).", "Our DFT code, r²SCAN single point with band energies (3 atoms, 432 k-points, bands at 4 k-points): 2 s on 4 vCPUs (AMD EPYC).", "Our DFT code, r²SCAN DFPT Γ-point phonons, permittivity and Born charges with their ground state (3 atoms, 7×7×7 k-mesh, 7×7×7 k-mesh for the density and further k-points of its own for the field's response): 7 s on 4 vCPUs (AMD EPYC).", "pydefect, finite-size charge corrections, 53 runs: 2 to 4 s each on 4 vCPUs (AMD EPYC), summing to 2.2 min.", "Its runs, timed or not, include those on the perfect crystal, and any on an element, but not those behind its hull of competing phases."]}}